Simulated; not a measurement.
{"material": "amorphous SiO₂/largely crystalline HfO₂ with an oxide layer of Ti, at 3.6×10¹⁴ cations/cm²", "family": "thinner and thicker dipole layers between amorphous silica and largely crystalline hafnia", "design": {"dopant": "Ti", "codopant": null, "share": 50, "cations": 4}, "added_cations_1e14_per_cm2": {"Ti": 3.63}, "method": "Learned potentials made this structure. NEP89 quenched the two films, and PET-MAD relaxed them, and then, with every mass set to 25 u, melted the middle of the stack at 5000 K, held it at 3200 K for 4.5 ps, cooled it to 1400 K in 9 ps and then to 100 K, and relaxed it. r²SCAN at 500 eV (PAW, Γ point, dipole correction) then relaxed it for up to 12 steps, towards 0.12 eV/Å. Atoms tagged 0 stayed where the potentials put them, and those tagged 2 moved as one body. The undoped stacks' and crystalline oxides' values were calculated beforehand in the DFT code, with the same PAW files. A threshold shift is the vacuum step of a blank, which is the same stack with a layer of HfO₂, less this stack's. The blank's layer has as many cations as this one. What HSE06 adds to the blank is taken from a blank with eight. No cell was tested for whether bonds still join the silica to the hafnia.", "check_against_measurements": "At this dose the method failed its check. With La, Al and Y, mean shifts from the blank were 0.165 V off, where predicting no shift gives 0.166, though the three came out in the measured order. From the stack with no layer, which wasn't the check's zero, they were 0.05 V off. The measured values were interpolated or scaled from other doses, and the other elements and quantities are unchecked at this one. Measured with Ti alone, in other stacks: about +0.25 V for 1 nm of its oxide (Maeng et al., Applied Physics Letters 96, 082905, 2010).", "limits": "There is no silicon channel, gate metal or fixed charge, and the layer was put at the interface by hand. The potentials have no explicit long-range electrostatics. PET-MAD's energies favour large dipoles more than r²SCAN's do, so it probably exaggerates differences between layers. The slab's free faces can set its gap. The melt's height is fixed by an assumed volume for each oxide, which the added thickness mostly repeats.", "note": "This is one small glass. Its step scatters from glass to glass by 0.6 to 1.2 V, depending on the layer, so only the mean of many is a prediction. A state's shares are as the DFT code divides it among the atoms, and another division would give other shares.", "zero_of_the_shifts": "The blank only adds HfO₂ to HfO₂, which should shift nothing, yet its vacuum step lies 0.21 ± 0.05 V from that of the stack with no layer, for an unknown cause. So the zero of these shifts is unsure by about that much, and those from the blank were mostly more negative than the measured ones. This layer's mean shift is negative from the blank and positive from the stack with no layer, so the calculation doesn't show which way it moves a threshold.", "threshold_shift_of_all_cells_V": {"mean": -0.083, "standard_error": 0.065, "cells": 126, "mean_from_the_stack_with_no_layer": 0.122}, "r2SCAN": {"vacuum_step_hafnia_less_silica_eV": -1.411, "slab_gap_eV": 2.995, "highest_filled_state_shares": {"O": 0.93, "Si": 0.07, "Hf": 0.0, "Ti": 0.0}, "lowest_empty_state_shares": {"O": 0.24, "Si": 0.01, "Hf": 0.05, "Ti": 0.7}, "threshold_shift_V": -0.291, "largest_force_left_eV_per_angstrom": 0.112, "dopants": {"Ti": {"effective_coordination_number": 4.1, "oxygen_bond_angstrom": 1.84, "share_of_its_oxygens_on_Si": 0.38, "share_of_its_oxygens_on_Hf": 0.62}}, "Si_O_Si_bridges": 42, "oxygens_on_one_Si": 11, "O_O_bonds": 0}, "structure_from_the_learned_potentials": {"cell_angstrom": [10.5, 10.5, 28.0], "elements": "O Si Si O O Si Si O O Si O O Si O O O O O Si O O O O O O O O O Si O O Si O O O Si Si O O O Si O O O Si O O Si O O Si Si Si O Si O O O O Si O O Si Si Si O Si Si O O O O O O Hf O Hf Hf O O O O Hf Hf O Hf O O O O O O Hf Hf O O Hf Hf O O Hf O O Hf Hf O O O O Hf Hf O O Hf O O Hf O O O O O Hf O O Hf O Hf O Hf O O O O Hf O O O Hf O O O O Hf O O Ti O O O Ti Ti O O Ti O", "tags": "011101000001011010001111010101010000000011110111101000111001010111011001112211222121221112221211221122122221111211211122121212111222221211221121111111111111", "positions_angstrom": [[0.079, 10.281, 7.809], [9.112, 0.83, 13.544], [5.113, 6.372, 10.906], [1.48, 3.42, 9.897], [1.404, 2.57, 7.605], [7.242, 2.895, 9.178], [5.028, 10.358, 7.173], [2.867, 2.865, 5.495], [10.083, 4.404, 7.829], [9.795, 4.608, 6.217], [2.537, 8.238, 8.578], [6.231, 1.856, 9.835], [1.362, 2.436, 5.984], [10.485, 5.845, 12.71], [5.254, 0.21, 11.52], [9.0, 10.304, 5.65], [6.391, 7.341, 10.376], [5.268, 10.115, 8.753], [1.043, 3.939, 8.405], [8.203, 4.44, 5.866], [8.591, 9.077, 9.186], [4.085, 7.209, 11.892], [1.609, 1.254, 11.382], [0.74, 9.456, 10.16], [4.459, 1.349, 6.87], [0.283, 8.383, 12.767], [0.972, 0.906, 5.593], [7.538, 9.642, 11.265], [0.024, 10.211, 6.172], [3.361, 3.326, 11.668], [4.045, 9.175, 6.64], [4.446, 4.088, 12.608], [6.815, 3.069, 7.649], [0.403, 8.743, 5.65], [2.076, 5.134, 8.01], [9.358, 0.05, 8.861], [3.682, 5.298, 8.232], [0.218, 3.483, 5.457], [10.279, 6.094, 5.768], [7.656, 1.917, 5.53], [6.557, 10.207, 12.386], [7.241, 8.918, 16.346], [8.198, 3.77, 9.952], [3.617, 1.504, 9.816], [0.621, 7.326, 6.39], [1.667, 6.979, 14.451], [3.601, 5.078, 13.605], [5.054, 0.751, 9.977], [5.152, 2.985, 13.517], [2.228, 7.192, 6.18], [10.379, 7.167, 11.762], [4.264, 2.882, 6.341], [7.805, 0.562, 6.395], [8.265, 0.832, 7.94], [0.363, 0.306, 11.031], [5.511, 5.041, 11.798], [4.229, 5.62, 9.73], [6.435, 10.212, 6.391], [4.238, 3.925, 7.599], [0.292, 6.026, 14.3], [4.31, 6.599, 7.479], [0.897, 6.99, 10.482], [3.308, 7.849, 7.189], [2.521, 2.403, 10.661], [1.064, 8.058, 9.259], [9.817, 1.045, 10.01], [7.058, 3.302, 6.078], [7.794, 8.28, 10.435], [6.392, 9.034, 13.447], [5.545, 3.432, 5.462], [0.199, 7.421, 7.975], [9.926, 0.166, 12.332], [6.826, 3.726, 18.115], [7.186, 0.021, 18.548], [4.223, 3.71, 21.017], [0.341, 3.712, 22.492], [5.71, 8.947, 18.443], [0.714, 8.66, 18.467], [5.638, 5.464, 20.534], [3.109, 5.459, 20.729], [2.783, 0.208, 22.54], [2.395, 1.679, 17.894], [6.886, 1.958, 22.118], [0.27, 5.429, 18.437], [8.36, 5.46, 20.73], [6.887, 8.958, 22.118], [1.857, 9.942, 15.19], [1.383, 3.964, 17.618], [9.301, 5.357, 17.034], [8.032, 7.208, 22.541], [5.592, 3.712, 22.49], [5.636, 1.962, 20.532], [3.289, 3.509, 17.119], [1.638, 8.957, 22.119], [9.262, 10.297, 14.813], [9.775, 3.62, 18.986], [1.637, 5.458, 22.12], [4.224, 7.21, 21.019], [7.233, 1.433, 16.558], [9.919, 8.871, 16.844], [1.637, 1.959, 22.118], [0.342, 0.212, 22.491], [7.44, 0.942, 13.229], [9.474, 3.709, 21.018], [9.474, 7.211, 21.018], [0.341, 7.214, 22.494], [0.387, 1.963, 20.534], [10.051, 1.864, 16.649], [9.907, 0.278, 18.747], [3.139, 0.243, 16.535], [5.506, 5.599, 18.273], [3.11, 8.958, 20.73], [2.233, 2.391, 15.431], [0.305, 8.854, 14.717], [8.033, 0.208, 22.54], [9.901, 2.179, 13.911], [8.651, 0.121, 17.044], [4.368, 3.648, 18.882], [2.782, 7.206, 22.542], [3.109, 1.961, 20.728], [5.024, 0.228, 14.788], [8.359, 8.96, 20.73], [6.054, 1.992, 14.919], [2.783, 3.708, 22.543], [1.53, 6.915, 18.143], [9.473, 0.21, 21.016], [4.628, 0.293, 18.886], [5.968, 1.755, 18.372], [6.873, 5.841, 16.534], [4.222, 0.21, 21.017], [5.591, 0.214, 22.49], [0.388, 5.464, 20.535], [8.359, 1.96, 20.728], [5.591, 7.213, 22.493], [8.395, 7.236, 17.067], [0.388, 8.963, 20.534], [9.56, 7.208, 18.855], [2.168, 9.691, 17.859], [6.888, 5.458, 22.119], [5.638, 8.962, 20.535], [4.495, 7.26, 18.919], [7.419, 3.517, 15.103], [8.033, 3.708, 22.542], [0.526, 2.079, 18.446], [4.61, 9.279, 16.781], [9.729, 7.04, 15.041], [5.662, 9.032, 15.16], [0.426, 4.581, 14.976], [4.573, 7.604, 14.717], [4.218, 5.198, 16.836], [7.788, 4.271, 16.643], [0.508, 2.793, 15.247], [8.884, 7.34, 11.158], [4.758, 2.073, 16.627], [3.434, 6.849, 13.618], [6.966, 7.32, 18.475]]}, "structure_after_r2SCAN": {"cell_angstrom": [10.5, 10.5, 28.0], "elements": "O Si Si O O Si Si O O Si O O Si O O O O O Si O O O O O O O O O Si O O Si O O O Si Si O O O Si O O O Si O O Si O O Si Si Si O Si O O O O Si O O Si Si Si O Si Si O O O O O O Hf O Hf Hf O O O O Hf Hf O Hf O O O O O O Hf Hf O O Hf Hf O O Hf O O Hf Hf O O O O Hf Hf O O Hf O O Hf O O O O O Hf O O Hf O Hf O Hf O O O O Hf O O O Hf O O O O Hf O O Ti O O O Ti Ti O O Ti O", "tags": "011101000001011010001111010101010000000011110111101000111001010111011001112211222121221112221211221122122221111211211122121212111222221211221121111111111111", "positions_angstrom": [[0.079, 10.281, 7.809], [9.147, 0.633, 13.527], [5.172, 6.291, 10.865], [1.499, 3.403, 9.887], [1.404, 2.57, 7.605], [7.305, 2.782, 9.148], [5.028, 10.358, 7.173], [2.867, 2.865, 5.495], [10.083, 4.404, 7.829], [9.795, 4.608, 6.217], [2.537, 8.238, 8.578], [6.21, 1.844, 9.836], [1.362, 2.436, 5.984], [10.457, 5.602, 12.524], [5.299, 0.094, 11.483], [9.0, 10.304, 5.65], [6.403, 7.272, 10.282], [5.268, 10.115, 8.753], [1.043, 3.939, 8.405], [8.203, 4.44, 5.866], [8.598, 9.055, 9.109], [4.158, 7.108, 11.874], [1.618, 1.226, 11.37], [0.772, 9.399, 10.16], [4.459, 1.349, 6.87], [0.128, 8.156, 12.682], [0.972, 0.906, 5.593], [7.604, 9.516, 11.214], [0.024, 10.211, 6.172], [3.426, 3.26, 11.598], [4.045, 9.175, 6.64], [4.545, 3.965, 12.53], [6.815, 3.069, 7.649], [0.403, 8.743, 5.65], [2.076, 5.134, 8.01], [9.358, 0.05, 8.861], [3.682, 5.298, 8.232], [0.218, 3.483, 5.457], [10.279, 6.094, 5.768], [7.656, 1.917, 5.53], [6.581, 10.017, 12.326], [7.285, 8.546, 16.184], [8.375, 3.522, 9.912], [3.607, 1.431, 9.797], [0.621, 7.326, 6.39], [1.666, 6.754, 14.254], [3.691, 4.927, 13.542], [5.057, 0.717, 9.978], [5.236, 2.827, 13.409], [2.228, 7.192, 6.18], [10.338, 6.962, 11.633], [4.264, 2.882, 6.341], [7.805, 0.562, 6.395], [8.265, 0.832, 7.94], [0.396, 0.248, 11.016], [5.595, 4.938, 11.72], [4.234, 5.579, 9.723], [6.435, 10.212, 6.391], [4.238, 3.925, 7.599], [0.327, 5.745, 14.104], [4.31, 6.599, 7.479], [0.946, 6.901, 10.426], [3.308, 7.849, 7.189], [2.528, 2.359, 10.627], [1.077, 8.022, 9.254], [9.83, 0.997, 10.034], [7.058, 3.302, 6.078], [7.823, 8.188, 10.321], [6.432, 8.756, 13.291], [5.545, 3.432, 5.462], [0.199, 7.421, 7.975], [9.996, 0.015, 12.322], [6.835, 3.315, 18.019], [7.2, -0.362, 18.4], [4.266, 3.306, 20.856], [0.384, 3.308, 22.331], [5.721, 8.561, 18.283], [0.745, 8.265, 18.303], [5.682, 5.06, 20.373], [3.152, 5.055, 20.568], [2.826, -0.196, 22.379], [2.432, 1.331, 17.768], [6.93, 1.554, 21.957], [0.303, 5.035, 18.256], [8.404, 5.056, 20.569], [6.931, 8.554, 21.957], [1.89, 9.613, 14.978], [1.326, 3.55, 17.28], [9.363, 4.95, 16.834], [8.076, 6.804, 22.38], [5.635, 3.308, 22.328], [5.679, 1.558, 20.371], [3.311, 3.152, 16.963], [1.681, 8.553, 21.958], [9.261, 10.03, 14.734], [9.837, 3.231, 18.823], [1.681, 5.054, 21.959], [4.268, 6.806, 20.858], [7.233, 1.08, 16.418], [9.938, 8.505, 16.695], [1.681, 1.555, 21.957], [0.385, -0.192, 22.33], [7.472, 0.721, 13.201], [9.518, 3.305, 20.857], [9.517, 6.807, 20.857], [0.384, 6.81, 22.333], [0.43, 1.559, 20.373], [10.062, 1.481, 16.538], [9.938, -0.125, 18.61], [3.125, -0.067, 16.337], [5.541, 5.206, 18.108], [3.153, 8.554, 20.569], [2.272, 1.991, 15.285], [0.288, 8.558, 14.609], [8.076, -0.196, 22.379], [9.909, 1.976, 13.936], [8.669, -0.233, 16.901], [4.35, 3.295, 18.724], [2.826, 6.802, 22.381], [3.152, 1.557, 20.568], [5.077, -0.047, 14.559], [8.403, 8.556, 20.568], [6.062, 1.714, 14.776], [2.827, 3.304, 22.382], [1.567, 6.519, 17.981], [9.516, -0.194, 20.855], [4.638, -0.101, 18.755], [5.974, 1.347, 18.216], [6.924, 5.402, 16.429], [4.266, -0.194, 20.856], [5.634, -0.19, 22.329], [0.432, 5.06, 20.374], [8.403, 1.556, 20.567], [5.634, 6.809, 22.332], [8.423, 6.832, 16.885], [0.431, 8.559, 20.373], [9.592, 6.786, 18.668], [2.131, 9.346, 17.628], [6.931, 5.054, 21.958], [5.681, 8.558, 20.374], [4.524, 6.877, 18.743], [7.501, 3.165, 14.987], [8.077, 3.304, 22.381], [0.552, 1.658, 18.298], [4.677, 9.073, 16.609], [9.745, 6.688, 14.905], [5.736, 8.753, 15.013], [0.625, 4.314, 14.74], [4.648, 7.322, 14.687], [4.262, 4.822, 16.662], [7.85, 3.834, 16.557], [0.586, 2.562, 15.234], [8.888, 7.154, 10.941], [4.759, 1.728, 16.473], [3.474, 6.679, 13.541], [6.993, 6.95, 18.295]]}, "run_times": ["melt and quench of 2 cells with the learned potential PET-MAD, 64 runs (156 atoms): 2,020 to 5,730 s each on 4 vCPUs (AMD EPYC, Intel Xeon).", "r²SCAN relaxation, 128 runs (156 atoms): 102 to 724 s each on 16 vCPUs (AMD EPYC, Intel Xeon).", "HSE06 single point, 4 runs (156 atoms): 364 to 575 s each on 16 vCPUs (AMD EPYC)."]}